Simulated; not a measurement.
{"formula": "ScRuSbO6", "space_group": "P4_2nm", "property": "magnetic ground state among collinear orders", "method": {"name": "r²SCAN", "program": "dft", "known_error": "On insulators without a U in our tests, it told rightly whether a magnet has a net moment or is an antiferromagnet in 124 of 135, missed measured ordered moments by 0.4 μB on average, and gave an order to 9 of 22 that really have none. Its competing phases and elements may have used one too. Put on one zero, their energies agreed within 0.13 meV per atom in nine of ten, but about one magnetic run in fifty ended in another state."}, "notes": ["The moments are spins alone, and a site's is that within a sphere whose radius is about 0.4 of its atom's shortest bond. That holds only a third to three quarters of a 4d or 5d ion's spin.", "A label such as O1 counts that element's sites, in the structure's order.", "The values with spin–orbit coupling rest on a further run, with no atom moved and the spins started along c. All the others leave it out.", "The magnetic orders were compared without spin–orbit coupling, which is strong on Ru, and can change which is lowest."], "caution": "Some of these results are doubtful; see the notes after them.", "structure": {"cell": {"a": 4.679, "c": 9.415}, "sites": [["Sc", "2a", 0, 0, 0], ["Ru", "2a", 0, 0, 0.3304], ["Sb", "2a", 0, 0, 0.664], ["O", "4c", 0.1866, 0.1866, 0.4956], ["O", "4c", 0.2004, 0.2004, 0.1661], ["O", "4c", 0.2017, 0.2017, 0.8235]], "relaxed_in": "r²SCAN", "starting_structure": "a calculated one from the Alexandria database"}, "values": {"magnetic_order": "antiferromagnetic", "kind_of_order_is_decided_in_this_method": true, "net_moment_μB_per_formula_unit": 0.0, "site_moments_μB": {"Ru": [1.15, -1.15], "O1": [0.06, -0.06], "O3": [0.09, -0.09]}, "with_spin_orbit": {"sizes_of_spin_moments_μB": {"Ru": 1.15}}, "without_it_on_the_same_k_points": {"sizes_of_spin_moments_μB": {"Ru": 1.15}}, "list_of_orders": [{"order": "the ground state's order (spins opposed in all of the Ru–Ru pairs at 4.68 Å and half at 5.75 Å)", "energy_meV_per_magnetic_atom": -7.0}, {"order": "spins opposed in half of the Ru–Ru pairs at 4.68 Å and half at 5.75 Å", "energy_meV_per_magnetic_atom": -6.1}, {"order": "spins opposed in none of the Ru–Ru pairs at 4.68 Å and all at 5.75 Å", "energy_meV_per_magnetic_atom": -4.9}, {"order": "spins opposed in none of the Ru–Ru pairs at 4.68 Å and half at 5.75 Å", "energy_meV_per_magnetic_atom": -2.4}, {"order": "parallel spins", "energy_meV_per_magnetic_atom": 0}]}, "ground_state": {"method": "r²SCAN", "program": "dft", "energy_above_hull_meV_per_atom": 39}, "notes_on_the_results": {"notes": ["By their coarse meshes of k-points, the list's energies can be several meV off.", "Spins are opposed in all of the Ru–Ru pairs at 4.68 Å and in half at 5.75 Å. The spins form (111) layers 1.6 Å apart, two up and two down.", "This is the lowest state found from eight collinear starts. The list's distances and energies, per Ru, are from rougher runs with fewer k-points, on the structure relaxed from parallel spins. With the full k-points, and relaxed only where that promised a gain, this state lies 7.0 meV per Ru below parallel spins. Relaxing this order promised next to no gain, so its structure is the one to which the parallel start relaxed. The list leaves out the state without moments, which lies at +686.", "Without a U, the gap in r²SCAN of a compound with moments on an open d shell can be several times too narrow."]}}